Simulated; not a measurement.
{"formula": "ThNBr", "space_group": "P4/nmm", "property": "point defect", "of": {"defect": "interstitial H"}, "method": {"name": "HSE06 supercell at one k-point, with the atoms held where r²SCAN+rVV10 left them after a search in PBEsol, and corrected for its size", "program": "VASP 6.6.1, with our DFT code for the band gap and the permittivities, and pydefect 0.10.1 for the correction", "known_error": "Hydrogen's levels were 0.09 eV from measured ones on average in eight semiconductors, though in wide gaps it came out deep where a shallow state is also seen."}, "notes": ["Charges from +1 to −1 were calculated, in a supercell of 48 atoms whose images lie 11.2 Å apart. There, at one mean-value k-point, away from Γ, VASP relaxed eleven defect structures with PBEsol, and then, with r²SCAN+rVV10, the best at each charge that the defect held. A relaxation stops, often at its first step in the second functional, once it is predicted to gain under 4 meV more in the first or 8 meV in the second, and that gain is counted. One that runs out of steps may have up to 50 meV left. The size correction (after Kumagai and Oba) uses a static permittivity of 11 to 25 by axis.", "VASP then ran HSE06 on three of the defect's structures and on the perfect cell, with the atoms held. Those are the states that were stable in r²SCAN or might become so, and the hybrid hasn't tested any other charge. The valence-band top is the perfect cell's highest level, moved by r²SCAN's step from its k-point to the true top, and the gap of 3.6 eV is HSE06's by our DFT code. These values leave out spin–orbit coupling, which hardly changes the ground state's gap.", "Only its likeliest places were calculated, so a lower one may have been missed. Only the nearest neighbours are listed, so longer bonds may be left out.", "The remaining notes are on the crystal's structure and ground state.", "The gap in r²SCAN+rVV10 is typically 20 to 30% too narrow, by our tests."], "caution": "Some of these results are doubtful; see the notes after them.", "structure": {"origin_choice": 2, "cell": {"a": 4.093, "c": 7.585}, "sites": [["Th", "2c", 0.25, 0.25, 0.1514], ["N", "2a", 0.75, 0.25, 0], ["Br", "2c", 0.25, 0.25, 0.6334]], "relaxed_in": "r²SCAN+rVV10", "starting_structure": "a calculated one from the Materials Project"}, "values": {"host_band_gap_eV": 3.63, "stable_charges": [1, -1], "transition_levels": [{"charges": "+1/-1", "above_valence_band_eV": 2.51, "below_conduction_band_eV": 1.11}]}, "ground_state": {"method": "r²SCAN+rVV10", "program": "our DFT code", "energy_above_hull_meV_per_atom": 0, "magnetic_order": "none"}, "notes_on_the_results": {"notes": ["As the Fermi level rises through the gap, the defect's charge goes from +1 to −1. (+1/−1) lies 2.51 eV above the valence-band top and 1.11 eV below the conduction-band bottom. It takes more than one electron at once (negative U), and there the charge 0 lies 1.09 eV higher by a hydrogen-like estimate.", "Counting from the valence-band top, the study from r²SCAN+rVV10's energies, in the same gap, has (+1/−1) at 2.46 eV.", "At a charge of +1, it has 1 N at 1.04 Å. At a charge of −1, it has 2 Th at 2.22 Å, 1 N at 2.40 Å and 2 Br at 2.54 Å.", "Much of the conduction-band bottom lies on Th, whose 5f levels r²SCAN+rVV10 misplaces, so the defect's levels are less sure than usual.", "HSE06 often makes so wide a gap too narrow, by a few tenths of an eV or, in the widest, by over 2 eV, so levels may lie further from one edge or both than is given, and one just inside the true gap may be missed.", "The remaining notes are on the crystal's structure and ground state.", "The crystal's strongest bonds, judged by their lengths, formed layers before its relaxation, and now form a three-dimensional network."]}, "run_times": {"this_property": ["Our DFT code, r²SCAN single point, 2 runs (6 atoms): 5 s (64 k-points) and 7 s (294 k-points) on 4 vCPUs (AMD EPYC).", "Our DFT code, r²SCAN single point with band energies, 2 runs (6 atoms, 64 k-points): 6 s (bands at 10 k-points) and 8 s (bands at 67 k-points) on 4 vCPUs (AMD EPYC).", "Our DFT code, HSE06 single point with band energies (6 atoms, 64 k-points, bands at 1 k-point): 24 s on 16 vCPUs (AMD EPYC).", "Our DFT code, r²SCAN single point with band energies (6 atoms, 144 k-points, bands at 4 k-points): 8 s on 4 vCPUs (AMD EPYC).", "Our DFT code, r²SCAN DFPT Γ-point phonons, permittivity and Born charges with their ground state (6 atoms, 64 k-points, further k-points of its own for the field's response): 33 s on 4 vCPUs (AMD EPYC).", "pydefect, finite-size charge corrections, 15 runs: 2 to 3 s each on 4 vCPUs (AMD EPYC), summing to 35 s.", "Its runs, timed or not, include those on the perfect crystal, and the semilocal search for the defect's structures."]}}